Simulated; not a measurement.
{"formula": "Sr2Ni3PtSb4", "space_group": "P-4m2", "property": "optical response and colour of a metal", "method": {"name": "r²SCAN", "program": "dft", "known_error": "In our tests on 21 metals, its reflectance near 633 nm missed the measured one by 4 percentage points in the median, but by 19 to 28 in copper, TiN and AuAl₂, and in an earlier test by 38 in VN."}, "notes": ["The spectrum is that of independent particles, without local fields or spin–orbit coupling. The free electrons' damping isn't calculated, but taken as 0.1 eV. The transitions between bands are smeared by 0.1 eV, and their lifetimes, which would smooth peaks and dips, are left out.", "A reflectance is a flat surface's at normal incidence, and the colour is that of its mirror reflection in daylight. They and ε are means over polarisations. The film is free-standing and has that mean ε, and the sunlight is AM1.5G. The sphere is far smaller than the wavelength, and a value for a range is a mean over photon energy. The dip is the lowest clear local minimum from 390 to 750 nm, and its place is only rough.", "The lowest plasmon is taken as the first energy at which ε₁ rises through zero with an ε₂ under 2, or under 5 if that zero is sharp. The strongest peak of energy loss can lie far higher. Over 8 eV ε₁ often grazes zero, so the plasmon can be many eV wide, and another zero could have counted. Its energy hasn't been tested against measurement."], "values": {"unscreened_plasma_energy_of_free_electrons_eV": 4.04, "least_unscreened_plasma_energy_over_polarisations_eV": 2.91, "polarisation_of_plasmon_and_onset": "across c", "lowest_plasmon_eV": 14.16, "interband_onset_eV": null, "reflectance_percent": {"450 nm": 35, "550 nm": 40, "633 nm": 48, "650 nm": 50}, "permittivity_at_633_nm": {"ε1": -2.6, "ε2": 9.3}, "dip_in_reflectance": {"wavelength_nm": 460, "reflectance_percent": 35}, "interband_ε2": {"0.5 eV": 59, "0.75 eV": 41, "1 eV": 26, "1.25 eV": 20, "1.5 eV": 13, "2 eV": 8.9, "3 eV": 8.2, "5 eV": 8.0}, "plasmonic_quality_−ε1/ε2_at_633_nm": 0.28, "colour_CIELAB": {"L*": 70, "a*": 4, "b*": 7, "C*": 8}, "sunlight_absorbed_by_an_opaque_piece_percent": 44, "daylight_through_a_10_nm_film_percent": 44, "width_of_hyperbolic_range_eV": 0.0, "absorption_of_a_small_sphere_in_water_um2_per_um3": {"400 to 700 nm": 23, "700 to 1350 nm": 8.0}, "mean_interband_ε2_from_800_to_2500_nm": 30}, "structure": {"cell": {"a": 4.549, "c": 10.277}, "sites": [["Sr", "2g", 0, 0.5, 0.244], ["Ni", "1a", 0, 0, 0], ["Ni", "2g", 0, 0.5, 0.6183], ["Pt", "1b", 0.5, 0.5, 0], ["Sb", "1c", 0.5, 0.5, 0.5], ["Sb", "1d", 0, 0, 0.5], ["Sb", "2g", 0, 0.5, 0.8665]], "relaxed_in": "r²SCAN", "starting_structure": "a calculated one from the Alexandria database"}, "ground_state": {"method": "r²SCAN", "program": "dft", "energy_above_hull_meV_per_atom": 27, "magnetic_order": "none"}, "notes_on_the_results": {"notes": ["The free electrons' plasma energy is 4.04 eV (4.5 across c and 2.9 along c). The plasmon is given for light polarised across c, where the crystal conducts best. That polarisation's ε₁ first rises through zero at 2.17 eV, but with an ε₂ of 10 that is too damped to count as a plasmon. The lowest zero that is sharp, or has little loss, is the plasmon at 14.16 eV.", "Up to 8 eV, the mean ε₂ of the transitions between bands has a local peak of 10 at 4.0 eV. For light polarised across c, the ε₂ of the transitions between bands is already over 1 at 0.3 eV, the lowest energy that is looked at, so no onset is given. A clear window, in which it stays under 1 just above the plasmon, is looked for only where the plasmon lies under 5 eV.", "The absorption of a small sphere of it in water has no strong, clear peak between 0.5 and 5 eV, but rises to 58 μm² per μm³ by 5 eV. The sphere's plasmon needs ε₁ near −3.5 and a small ε₂.", "From 4.89 eV to 6.56 eV, ε₁ is negative for one polarisation and positive for another, and that is the widest of several such stretches. But to count as hyperbolic it has to be larger in size than ε₂ in both, and no such range is 0.05 eV wide. Within that stretch it comes nearest at 6.31 eV, where ε is −1.5 + 6.4i across c and 2.0 + 8.2i along c."]}, "run_times": {"this_property": ["r²SCAN single point with independent-particle optics (10 atoms, 294 k-points, 147-point k-mesh for the optics, 169 bands, k·p interpolation between the k-points): 2.0 min on 4 vCPUs (AMD EPYC)."]}}